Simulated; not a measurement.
{"step": "HF* → F* + H*", "covered_by": "O*, 10 in the cell, or 9.8 a nm²", "face": "Ru(0001)", "about": "Part of a network of reactions for the thermal atomic layer deposition of Ru on itself. The slab was cut from the crystal at rev-vdW-DF2's lattice (a = 2.711, c = 4.276 Å), and is 6.4 Å thick, with its lowest 50% of atoms held. In rev-vdW-DF2's tests of this slab with Cl, CO and an adatom, a finer k-mesh than the energies' moved an energy of adsorption by up to 0.01 eV (0.5%), a wider cell (where the site was the same) by 0.01 eV (0.6%), and more held layers by 0.07 eV (3.3%), where the percentages are of those energies' mean size.", "method": "Plane-wave PAW DFT in our DFT code. rev-vdW-DF2 made the structures and vibrations, from starts that learned potentials proposed, and r²SCAN+rVV10, optB88-vdW and RPBE are single points on those structures. optB88-vdW is close kin to rev-vdW-DF2, so their agreement shows little. RPBE has no dispersion, so it binds large fragments too weakly, to the slab and to each other. A star marks what is adsorbed. Energies are electronic, with no zero-point energy unless they say so. PET-MAD ran with D3 dispersion. The slab is Ru64, with its lowest 32 atoms held, in a cell of 1.02 nm² by 22.5 Å, with a dipole correction. Its k-mesh is 2×2 shifted for structures and 3×3 shifted for energies, which are extrapolated from a Gaussian smearing of 0.2 eV. Each energy had a search for lower electronic states. rev-vdW-DF2's also tested for a magnet, and the other methods have spin only where it found one. In a bond or a structure the slab's atoms are marked (s) and the layer's (l), and z is from the slab's highest atom under the layer alone. Atoms count as bonded within 1.22 times the sum of their covalent radii plus 0.1 Å, and hollows of different stacking aren't told apart. Wavenumbers are with the slab held still, so by the reduced mass the stretch of a bond to one of its atoms is too low, by up to about half where that atom is much the lighter. The layer is held still too, so the stretch of a heavy atom's bond to one of its light atoms can be several times too low. The layer's copies are spectators, and whatever the equation names is added to them. Every structure has that same count, which stay whole on the slab but are arranged anew, and its energy is taken against the layer alone, as its own search arranged it, which needn't be the lowest way. What is added can squeeze the spectators into the rest of a small cell, which can cost more than on a wide face at this coverage. Only a metal atom that is added, bare or in a complex, may bond to spectators, and not if one of its ligands is their like. Any other bond to one counts as another species, and so as another step. Whether such a layer would form, or last at a process's temperature, isn't tested here. Each reactant and product is at its lowest found, in a cell of its own with the whole layer.", "the_layer_alone_in_rev-vdW-DF2": {"copies_by_their_bonds": {"O to 3 Ru": 10}}, "search": "The learned potential PET-MAD began 18 scans and 40 guesses with the bonds half made, tried tops in 64 further arrangements of the spectators, and refined the lowest. DFT tried 3 of its lowest paths, and a lower one may exist. Moves between sites, of the spectators too, are taken to be faster than the step.", "known_errors": ["Against 15 barriers of small molecules on Ru, Rh, Ir and NiAl, derived from measurements (three are those of functionals that match molecular beams, one of them RPBE), the mean absolute error was 0.41 eV (46% of the mean size) in rev-vdW-DF2, 0.50 (55%) in r²SCAN+rVV10, 0.35 (39%) in optB88-vdW and 0.16 (18%) in RPBE. On average rev-vdW-DF2 put the 7 from the gas 0.56 eV (77%) too low, the 5 splittings on the surface 0.29 eV (31%) too low and the 3 recombinations 0.28 eV (22%) too high. In rev-vdW-DF2, 29 differences between them of over 0.2 eV (0.87 on average) were 58% off, and 86% had the right sign. So rev-vdW-DF2 missed our pass mark (0.2 eV and 25%, with differences under 50% off and 85% right in sign). RPBE met it. Trends between faces are barely tested. No measured case had a halogen, a precursor or a large ligand, or was on Mo or a silicide.", "That check is of clean faces. Among spectators only two values were checked, water's binding among O on Ru and CO's barrier to burning among O on Rh (with 0.44 of a layer, against the measured 0.5), and the mean absolute error was 0.18 eV (20% of the mean size) in rev-vdW-DF2, 0.33 (37%) in r²SCAN+rVV10, 0.18 (21%) in optB88-vdW and 0.27 (30%) in RPBE. These are too few for a pass.", "A lower arrangement may exist. A fragment that is no step's reactant has seldom had such a start.", "Of 161 random states and tops on covered faces, a search twice as long from another seed found one lower by over 0.1 eV for 29 (18%), by 1.12 eV at most, and only a higher one for 25. It found one for 1 of the 2 that had none.", "In 14 random cases with no spin in the narrower cells, VASP's r²SCAN+rVV10 gave the saddles' heights over their two ends within 0.008 eV of this program's on average (1.0% of their mean size), and 0.04 eV at worst."], "outcome": "The top is a saddle that was converged on DFT's forces, with a negative curvature along its mode. DFT relaxations from its two sides gave the structures before and after it. Those could stop at 0.05 eV/Å, so either may be a shelf and no true minimum.", "top_above_the_reactants_eV": {"covered": {"rev-vdW-DF2": 0.95, "r²SCAN+rVV10": 1.01, "optB88-vdW": 0.99, "RPBE": 1.05, "range": "0.10 eV, 10% of their mean size (0.06 eV without RPBE)"}, "clean": {"rev-vdW-DF2": 0.35, "r²SCAN+rVV10": 0.36, "optB88-vdW": 0.38, "RPBE": 0.48}}, "top_above_the_free_molecule_eV": {"covered": {"rev-vdW-DF2": 0.49, "r²SCAN+rVV10": 0.32, "optB88-vdW": 0.51, "RPBE": 1.05, "range": "0.73 eV, 123% of their mean size (0.19 eV without RPBE)", "signs": "agree"}, "clean": {"rev-vdW-DF2": 0.13, "r²SCAN+rVV10": 0.03, "optB88-vdW": 0.15, "RPBE": 0.52}}, "top_above_the_products_eV": {"covered": {"rev-vdW-DF2": 0.74, "r²SCAN+rVV10": 0.8, "optB88-vdW": 0.75, "RPBE": 0.78, "range": "0.06 eV, 8% of their mean size (0.06 eV without RPBE)"}, "clean": {"rev-vdW-DF2": 1.14, "r²SCAN+rVV10": 1.31, "optB88-vdW": 1.16, "RPBE": 1.05}}, "reaction_energy_eV": {"covered": {"rev-vdW-DF2": 0.21, "r²SCAN+rVV10": 0.21, "optB88-vdW": 0.24, "RPBE": 0.27, "range": "0.06 eV, 26% of their mean size (0.03 eV without RPBE)", "signs": "agree"}, "clean": {"rev-vdW-DF2": -0.79, "r²SCAN+rVV10": -0.95, "optB88-vdW": -0.78, "RPBE": -0.57}}, "rise_of_the_top_from_the_clean_face_eV": {"rev-vdW-DF2": 0.35, "r²SCAN+rVV10": 0.28, "optB88-vdW": 0.36, "RPBE": 0.54, "range": "0.26 eV, 68% of their mean size (0.08 eV without RPBE)", "signs": "agree"}, "rates": {"about": "By transition-state theory, at kT/h over the highest in free energy of the top and the two sides, with no tunnelling, diffusion or count of equivalent paths. Where two fragments meet, a constant is per site, and is to be multiplied by both coverages. The adsorbate's atoms vibrate harmonically on a rigid slab, with imaginary modes and those under 50 cm⁻¹ raised to that, which understates the entropy of what is loosely bound. They leave out the layer's own vibrations and the entropy of its arrangements.", "°C": [200, 300, 400], "forward": {"rev-vdW-DF2_zero_point_change_to_the_top_eV": -0.17, "rev-vdW-DF2_prefactor_over_the_top_at_300_°C_per_s": "4.6e+12", "log10_rate_constant_per_s": {"rev-vdW-DF2": [4.4, 5.9, 6.9], "r²SCAN+rVV10": [3.7, 5.3, 6.5], "optB88-vdW": [3.9, 5.5, 6.6], "RPBE": [3.2, 4.9, 6.1], "range": [1.2, 1.0, 0.8], "range_without_RPBE": [0.7, 0.6, 0.4]}}, "backward": {"rev-vdW-DF2_zero_point_change_to_the_top_eV": -0.08, "rev-vdW-DF2_prefactor_over_the_top_at_300_°C_per_s": "9.1e+12", "log10_rate_constant_per_s": {"rev-vdW-DF2": [5.9, 7.2, 8.1], "r²SCAN+rVV10": [5.3, 6.7, 7.7], "optB88-vdW": [5.8, 7.1, 8.0], "RPBE": [5.5, 6.9, 7.8], "range": [0.6, 0.5, 0.4], "range_without_RPBE": [0.6, 0.5, 0.4]}}, "from_the_gas": {"about": "Of an ideal gas that is trapped at every collision, and then either leaves or takes this step, on 15 sites a nm². It assumes a free way to where the path begins, which may be a ready hole in the layer, so the real chance may be orders of magnitude lower.", "collisions_per_site_and_s_at_10_Pa": [18000.0, 16000.0, 15000.0], "log10_chance_per_collision_if_the_way_in_is_free": {"rev-vdW-DF2": [-6.6, -5.8, -5.3], "r²SCAN+rVV10": [-4.8, -4.3, -4.0], "optB88-vdW": [-6.9, -6.1, -5.4], "RPBE": [-12.6, -10.8, -9.5], "range": [7.8, 6.5, 5.5], "range_without_RPBE": [2.1, 1.8, 1.4]}}}, "in_rev-vdW-DF2": {"apart": {"HF*": "F to 1 Ru", "F*": "F to 1 Ru", "H*": "H to 3 Ru"}, "along_the_path": {"before": {"eV_against_the_top_on_the_structures_mesh": -0.68, "parting_F1–H2_Å": 0.96, "bonded": "no bond to the slab"}, "top": {"eV_against_the_top_on_the_structures_mesh": 0.0, "parting_F1–H2_Å": 1.36, "bonded": "F to 1 Ru; H to 1 Ru"}, "after": {"eV_against_the_top_on_the_structures_mesh": -0.39, "parting_F1–H2_Å": 2.21, "bonded": "F to 1 Ru; H to 2 Ru"}}, "at_the_top": {"bonds_to_the_slab_Å": {"F1–Ru(s)": [2.09], "H2–Ru(s)": [1.88]}, "bader_charge_e": -0.4, "bader_charges_e": {"F1": -0.59, "H2": 0.19}, "work_function_eV": {"the_layer_alone": 6.38, "with_it": 6.57}, "wavenumbers_cm-1": "955i 145 206 424 559 976", "to_the_nearest_spectators_Å": ["H2–O(l) 2.51", "H2–O(l) 2.68", "F1–O(l) 2.95"], "structure_Å": "F1 0.00 0.00 1.90; H2 0.17 -1.17 1.23; Ru(s) 0.01 0.35 -0.16; Ru(s) 1.30 -2.02 -0.01; O(l) 2.68 -1.24 1.16; O(l) 1.34 -3.58 1.21; O(l) -2.60 -1.16 1.12"}}, "notes": ["HF* is bound differently on the clean face (no bond to the slab), so the two faces' values are of unlike states."], "run_times": ["a search for a fragment's layers with the learned potential PET-MAD (82 atoms): 707 s on 16 vCPUs (AMD EPYC).", "anneals by molecular dynamics, and relaxations with a learned potential, and not DFT (74 atoms): 107 s on one shared H100.", "relaxations with a learned potential, and not DFT (74 atoms): 1 s on one shared H100.", "rev-vdW-DF2 relaxation of a slab in our DFT code, 4 runs (74 atoms): 36 to 42 s each on 16 vCPUs (AMD EPYC).", "rev-vdW-DF2 single point on a slab in our DFT code, with a search for lower electronic states, 3 runs (74 to 76 atoms): 18 to 543 s each on 16 vCPUs (AMD EPYC, Intel Xeon).", "a search for a fragment's poses with the learned potential PET-MAD (66 atoms): 107 s on 16 vCPUs (AMD EPYC).", "a search for a step's saddles with the learned potential PET-MAD, 2 runs (66 to 76 atoms): 487 to 1,178 s each on 16 vCPUs (AMD EPYC, Intel Xeon).", "a search for a fragment's poses among spectators with the learned potential PET-MAD (76 atoms): 223 s on 16 vCPUs (AMD EPYC).", "rev-vdW-DF2 search for a saddle and its ends in our DFT code, with the learned potential PET-MAD choosing the steps (76 atoms): 670 s on 16 vCPUs (AMD EPYC).", "r²SCAN+rVV10 single point on a slab in our DFT code, with a search for lower electronic states, 2 runs (74 to 76 atoms): 125 to 128 s each on 16 vCPUs (AMD EPYC).", "optB88-vdW single point on a slab in our DFT code, with a search for lower electronic states, 2 runs (74 to 76 atoms): 40 to 55 s each on 16 vCPUs (AMD EPYC, Intel Xeon).", "RPBE single point on a slab in our DFT code, with a search for lower electronic states, 2 runs (74 to 76 atoms): 31 to 33 s each on 16 vCPUs (AMD EPYC).", "rev-vdW-DF2 force constants of an adsorbate by finite differences in our DFT code (76 atoms): 309 s on 16 vCPUs (Intel Xeon)."]}